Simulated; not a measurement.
{"formula": "YC2", "space_group": "I4/mmm", "property": "phonon spectrum", "method": {"name": "harmonic phonons by finite displacements in r²SCAN", "program": "The DFT code for the forces and phonopy 4.13 for the interpolation, with our own scripts for the force constants and sums", "known_error": "In our tests on crystals that r²SCAN makes metals without moments, the entropy at 298 K was typically 2% from the measured one and at worst 13% too low (13 crystals), the highest optical frequency at Γ, without any longitudinal shift, typically 4% and at worst 14% (14), and the zone's boundary wasn't tested."}, "notes": ["The force constants are from frozen waves at 13 distinct wavevectors, on a superlattice that is at least 14 Å across.", "The electrons are smeared by 0.15 eV, which weakens any anomaly that comes from the Fermi surface.", "The sums over the modes are given whether or not the crystal survives to each temperature, and leave out anharmonicity, thermal expansion and the electrons' part.", "The k-points can move a metal's low modes far: in our tests a denser mesh raised one by half in one metal, and made a large imaginary one real in another.", "An instability that the Fermi surface causes between the calculated wavevectors could be missed, as could a weak one to a uniform strain.", "The Debye temperature is that of a Debye spectrum with the same mean frequency, and can lie far from the usual one, which rests on the sound waves.", "The dispersion's lines are in the reciprocal axes of the conventional cell, and run from Γ up to the wave that doubles the primitive cell. A point with * is interpolated, which is least sure for the lowest branches, and can make a real mode imaginary.", "Wavevectors q are in the reciprocal axes of the conventional cell.", "The remaining notes are on the crystal's structure and ground state.", "A real form can lie above another if it is made at high pressure or temperature. DFT can also misrank two forms, as r²SCAN puts rutile above anatase, and hcp Co above bcc."], "caution": "The crystal's structure or ground state is in some doubt; see the notes after the results.", "structure": {"cell": {"a": 3.676, "c": 6.186}, "sites": [["Y", "2a", 0, 0, 0], ["C", "4e", 0, 0, 0.3955]], "relaxed_in": "r²SCAN", "starting_structure": "a measured one from the Crystallography Open Database"}, "values": {"has_imaginary_modes": false, "highest_frequency_cm-1": 1678, "optical_frequencies_at_gamma_cm-1": [328, 328, 392, 462, 462, 1678], "frequencies_at_zone_boundary_cm-1": {"q = (1/2, 1/2, 0)": [87, 149, 172, 315, 379, 382, 387, 464, 1619], "q = (1/2, 0, 1/2)": [108, 124, 179, 330, 358, 420, 420, 422, 1584], "q = (0, 0, 1)": [118, 118, 122, 352, 352, 357, 363, 363, 1577]}, "dispersion_cm-1": {"(ζ, 0, 0)": {"ζ = 0": [0, 0, 0, 328, 328, 392, 462, 462, 1678], "ζ = 1/4*": [48, 86, 129, 331, 337, 389, 443, 457, 1665], "ζ = 1/2": [90, 109, 160, 339, 361, 374, 406, 439, 1615], "ζ = 3/4*": [114, 118, 129, 345, 347, 364, 376, 409, 1585], "ζ = 1": [118, 118, 122, 352, 352, 357, 363, 363, 1577]}, "(ζ, ζ, 0)": {"ζ = 0": [0, 0, 0, 328, 328, 392, 462, 462, 1678], "ζ = 1/8*": [33, 50, 101, 326, 335, 391, 452, 460, 1673], "ζ = 1/4": [61, 102, 136, 322, 362, 375, 426, 456, 1649], "ζ = 3/8*": [80, 138, 156, 317, 365, 380, 403, 460, 1624], "ζ = 1/2": [87, 149, 172, 315, 379, 382, 387, 464, 1619]}, "(0, 0, ζ)": {"ζ = 0": [0, 0, 0, 328, 328, 392, 462, 462, 1678], "ζ = 1/4*": [18, 18, 123, 327, 327, 397, 462, 462, 1662], "ζ = 1/2": [55, 55, 173, 328, 328, 408, 447, 447, 1623], "ζ = 3/4*": [96, 96, 157, 332, 332, 383, 406, 406, 1588], "ζ = 1": [118, 118, 122, 352, 352, 357, 363, 363, 1577]}}, "density_of_states": {"bin_width_cm-1": 100, "percent_of_modes": [5, 28, 0, 32, 24, 0, 0, 0, 0, 0, 0, 0, 0, 0, 0, 6, 5]}, "mean_frequency_cm-1": 436, "mean_frequency_by_element_cm-1": {"Y": 145, "C": 582}, "debye_temperature_of_the_mean_frequency_K": 837, "widest_gap_cm-1": 1104, "branch_groups": [{"branches": 3, "range_cm-1": [0, 179], "kinetic_energy_percent": {"Y": 93}}, {"branches": 5, "range_cm-1": [315, 473], "kinetic_energy_percent": {"C": 96}}, {"branches": 1, "range_cm-1": [1577, 1678], "kinetic_energy_percent": {"C": 100}}], "zero_point_energy_meV_per_atom": 81.1, "vibrational_free_energy_meV_per_atom": {"50 K": 81, "100 K": 79, "200 K": 70, "298 K": 53, "600 K": -34, "1000 K": -202}, "vibrational_entropy_J_per_K_mol_atoms": {"50 K": 1.3, "100 K": 5.1, "200 K": 13.2, "298 K": 20.0, "600 K": 34.3, "1000 K": 46.0}, "isochoric_heat_capacity_J_per_K_mol_atoms": {"50 K": 3.2, "100 K": 8.1, "200 K": 15.3, "298 K": 18.5, "600 K": 22.1, "1000 K": 23.6}, "isochoric_specific_heat_at_298_K_J_per_g_K": 0.493, "mean_on_site_force_constant_N_per_m": {"Y": 134, "C": 391}, "rms_displacement_along_one_axis_at_298_K_Å": {"Y": 0.082, "C": 0.086}, "rms_displacement_along_one_axis_at_0_K_Å": {"Y": 0.039, "C": 0.06}, "rms_displacement_by_axis_at_298_K_Å": {"Y": {"c": 0.077, "perpendicular to c": 0.084}, "C": {"c": 0.079, "perpendicular to c": 0.089}}}, "measured": ["Measured: standard entropy 13 cal/(mol K) (298 K)."], "ground_state": {"method": "r²SCAN", "program": "dft", "energy_above_hull_meV_per_atom": 53, "magnetic_order": "none"}, "notes_on_the_results": {"notes": ["The zone's boundary is listed only where a wave doubles the cell. The softest mode there has 82% of its kinetic energy on Y and 18% on C, and moves the atoms mostly along c. Y moves furthest.", "The remaining notes are on the crystal's structure and ground state.", "Another structure of this formula, one from OQMD in space group C2/m, lies 20 meV per atom below the crystal."]}, "run_times": {"this_property": ["r²SCAN single point (3 atoms, 16×16×16 k-mesh): 14 s on 4 vCPUs (AMD EPYC).", "r²SCAN single point, 36 runs: from 13 s (3 atoms, 16×16×16 k-mesh) to 42 s (12 atoms, 1,024 k-points) on 16 vCPUs (AMD EPYC), summing to 18 min.", "phonopy, phonon spectrum and thermal properties from given force constants (3 atoms): 2 s on 4 vCPUs (AMD EPYC).", "phonopy, phonon density of states from given force constants (3 atoms): 2 s on 4 vCPUs (AMD EPYC).", "phonopy, phonon dispersion from given force constants (3 atoms): 2 s on 4 vCPUs (AMD EPYC).", "Together these used 4.7 vCPU-hours."]}}